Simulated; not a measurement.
{"formula": "Zn2MnTa2O8", "space_group": "C2/c", "property": "lattice thermal conductivity", "of": {"temperature_K": 600}, "method": {"name": "the phonons' Boltzmann equation with three-phonon, four-phonon and isotope scattering but none by spins, and wave-like tunnelling between branches, on forces from r²SCAN+U", "program": "The DFT code, phono3py 4.13 and FourPhonon 1.3, with our own scripts for the force constants", "known_error": "In our test of r²SCAN near 300 K on 7 crystals with such strongly damped phonons, it was typically a factor of 1.4 from the measured value, and mostly too low. None of those was a metal or a magnet, or held hydrogen."}, "notes": ["The conductivity is a mean over directions, for the perfect lattice as it is at 0 K, whether or not that survives to this temperature.", "The force constants were fitted to the forces in 70 randomly displaced supercells, with Born charges found by perturbation theory with PBEsol+U, on the crystal as relaxed in that, with a U of 3.9 eV on Mn.", "The forces are those of the antiferromagnetic state that was calculated, at 0 K. Heat that the spins carry is left out, and so is their scattering of phonons. That scattering would lower the lattice's part, above all where the spins are disordered. In our test at 300 K, MnF₂, MnO and MnTe, and NiO and Fe₂O₃ with a U, came out at 0.7 to 1.4 times their measured conductivities, but Cr₂O₃ at 3.4 times.", "The strongest bonds set the cubic forces' share, which says little of a loosely held atom.", "The carriers' medians are weighted by the heat that each mode carries, and that of the free path needn't be the product of the other two. These medians follow whichever modes still carry the heat, so more scattering can raise them.", "Branches are counted from the lowest at each wavevector.", "The phonons' mesh has 210 wavevectors, and a listed mode's share of the heat is that of all its equivalent wavevectors together. The modes nearest Γ also stand for the longer waves that the mesh misses, so their shares, and those of the lowest frequencies, depend on the mesh.", "Tunnelling between branches is in the conductivity, and is left out of the shares of the heat and of the medians.", "The grains' walls are taken to scatter every phonon. The values by axis within one grain have the bulk crystal's tunnelling.", "The heat capacity and the diffusivity too are the vibrations' alone.", "Wavevectors q are in the reciprocal axes of the conventional cell.", "The values leave out spin–orbit coupling.", "The remaining notes are on the crystal's structure and ground state.", "In our tests on oxides of divalent Mn or Ni, the gap in r²SCAN with a U was mostly too narrow, by up to 1.8 eV.", "r²SCAN+U can choose the wrong magnetic order, or give one to a crystal that really has none."], "caution": "Some of these results are doubtful; see the notes after them.", "structure": {"cell": {"a": 19.35, "b": 5.911, "c": 5.243, "beta": 90.22}, "sites": [["Zn", "8f", 0.22, 0.1522, 0.2341], ["Mn", "4e", 0, 0.156, 0.25], ["Ta", "8f", 0.1173, 0.3404, 0.7339], ["O", "8f", 0.0609, 0.1254, 0.5935], ["O", "8f", 0.0718, 0.3908, 0.0656], ["O", "8f", 0.1805, 0.396, 0.4354], ["O", "8f", 0.1941, 0.1466, 0.8649]], "relaxed_in": "r²SCAN+U (U = 1.7 eV on Mn)", "starting_structure": "a measured one from the Crystallography Open Database"}, "values": {"conductivity_W_per_m_K": 2.3, "conductivity_by_axis_W_per_m_K": {"a": 1.9, "b": 2.1, "c": 2.9}, "isotopically_pure_conductivity_W_per_m_K": 2.3, "conductivity_in_100_nm_grains_W_per_m_K": 2.0, "conductivity_by_axis_within_one_100_nm_grain_W_per_m_K": {"a": 1.5, "b": 1.9, "c": 2.5}, "frequency_below_which_heat_is_carried_in_100_nm_grains_cm-1": {"50%": 57, "90%": 249}, "percent_of_heat_by_the_lowest_three_branches_in_100_nm_grains": 63, "lattice_thermal_diffusivity_mm2_per_s": 0.69, "isochoric_heat_capacity_MJ_per_m3_K": 3.33, "heat_carriers": {"median_free_path_nm": 17, "median_speed_km_per_s": 2.4, "median_lifetime_ps": 6.6, "percent_of_heat_capacity_that_carries_half_the_heat": 0.51}, "frequency_below_which_heat_is_carried_cm-1": {"50%": 49, "90%": 197}, "percent_of_heat_by_frequency_cm-1": {"0 to 50": 53, "50 to 100": 27, "100 to 150": 6, "150 to 200": 5, "200 to 250": 2, "250 to 300": 1, "300 to 350": 2, "over 350": 5}, "percent_of_heat_by_branch": {"1": 22, "2": 33, "3": 15, "4": 3, "5": 4, "6": 1, "7 to 78": 22}, "modes_that_carry_the_most_heat": [{"branch": 3, "at": "q = (1/3, 0, 0)", "equivalent_wavevectors": 2, "frequency_cm-1": 29, "speed_km_per_s": 5.0, "lifetime_ps": 29, "percent_of_heat": 5.9}, {"branch": 2, "at": "q = (0, 0, 1/7)", "equivalent_wavevectors": 2, "frequency_cm-1": 28, "speed_km_per_s": 3.0, "lifetime_ps": 30, "percent_of_heat": 4.2}, {"branch": 2, "at": "q = (1/3, 1/5, 0)", "equivalent_wavevectors": 4, "frequency_cm-1": 36, "speed_km_per_s": 2.7, "lifetime_ps": 15, "percent_of_heat": 3.5}, {"branch": 2, "at": "q = (0, 1/5, 0)", "equivalent_wavevectors": 2, "frequency_cm-1": 34, "speed_km_per_s": 2.8, "lifetime_ps": 21, "percent_of_heat": 3.4}, {"branch": 2, "at": "q = (1/3, 0, 1/7)", "equivalent_wavevectors": 2, "frequency_cm-1": 30, "speed_km_per_s": 2.9, "lifetime_ps": 27, "percent_of_heat": 2.8}, {"branch": 3, "at": "q = (0, 0, 1/7)", "equivalent_wavevectors": 2, "frequency_cm-1": 49, "speed_km_per_s": 4.6, "lifetime_ps": 6.7, "percent_of_heat": 2.3}, {"branch": 1, "at": "q = (1/3, 0, 1/7)", "equivalent_wavevectors": 2, "frequency_cm-1": 30, "speed_km_per_s": 2.7, "lifetime_ps": 25, "percent_of_heat": 2.3}, {"branch": 1, "at": "q = (1/3, 1/5, 0)", "equivalent_wavevectors": 4, "frequency_cm-1": 31, "speed_km_per_s": 2.8, "lifetime_ps": 7.5, "percent_of_heat": 1.9}], "heat_capacity_weighted_anharmonic_linewidth_percent_of_frequency": 5.7, "cubic_forces_at_classical_thermal_displacements_percent_of_harmonic": 22, "four_phonon_percent_of_heat_carrying_phonons_scattering": 13, "tunnelling_percent_of_conductivity": 31}, "ground_state": {"method": "r²SCAN+U", "program": "dft", "energy_above_hull_meV_per_atom": 8, "magnetic_order": "antiferromagnetic"}, "notes_on_the_results": {"notes": ["The conductivity would be 10% higher without four-phonon scattering, and unchanged in the relaxation-time approximation.", "Our own correction for the longest sound waves, which phono3py's mesh samples poorly, gives 11% of the conductivity.", "Tunnelling isn't calculated again for the mean values without four-phonon scattering, with one isotope of each element and in grains, but is held at 0.71 W/(m K).", "By the fitted force constants, the lowest optical mode at Γ is 61 cm⁻¹, moving the atoms mostly along c, with 67% of its kinetic energy on Ta, 17% on O and 16% on Zn; and the lowest mode of the waves that double the cell, at the zone-boundary point q = (1, 0, 0), is 29 cm⁻¹, moving the atoms mostly along b, with 58% of its kinetic energy on Ta, 17% on O, 14% on Zn and 11% on Mn. Under 40 cm⁻¹ the fit can be off by tens of cm⁻¹, and can hide a weak instability.", "At 600 K its phonons are strongly damped. Heat then also shifts their frequencies, which is left out, and can change the value by a third or more.", "A separate calculation of its harmonic spectrum, by frozen waves, found no imaginary mode at its own wavevectors."]}, "run_times": {"this_property": ["Drawing of randomly displaced supercells: 3 s on 4 vCPUs (Intel Xeon).", "r²SCAN+U single point, 74 runs (spin-polarised): from 39 s (104 atoms, 3 k-points) to 6.7 min (130 atoms, 6 k-points) on 4 vCPUs, summing to 2.6 h.", "PBEsol+U single point, 2 runs (26 atoms, spin-polarised): 37 s (36 k-points) and 66 s (128 k-points) on 4 vCPUs.", "PBEsol+U relaxation (26 atoms, 36 k-points, spin-polarised, 6 steps): 42 s on 4 vCPUs (AMD EPYC 9R45).", "PBEsol+U single point with band energies, 3 runs (26 atoms, 128 k-points, spin-polarised): from 90 s (bands at 15 k-points) to 8.5 min (bands at 74 k-points) on 4 vCPUs, summing to 14 min.", "PBEsol+U DFPT permittivity and Born charges with their ground state (26 atoms, 36 k-points, 240-point k-mesh for the field's response in a reduced basis, spin-polarised): 4.8 min on 32 vCPUs (Intel Xeon).", "phono3py and FourPhonon, phonon Boltzmann transport with three-phonon scattering and randomly sampled four-phonon processes, after a fit of force constants to given forces (26 atoms, 210 three-phonon q-points): 7.8 min on 16 vCPUs (AMD EPYC).", "Together these used 16 vCPU-hours."]}}